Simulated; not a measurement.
{"formula": "Sr4Fe3MoO12", "space_group": "P4/mmm", "property": "dielectric response", "method": {"name": "r²SCAN+U (U = 2.5 eV on Fe and 2.7 eV on Mo) finite displacements for the vibrations and the Born charges, by forces and Berry phases, and HSE06 perturbation theory for the electronic permittivity, at 0 K, in its magnetic order", "program": "dft", "known_error": "In our tests of this method on magnetic insulators in which HSE06 gave a value, most of them with a U, the electronic permittivity was typically 5% from the measured one (12 crystals, whose mean errors reached 10%), and the static one typically 7% (15, many measured at room temperature, whose mean errors reached 21%)."}, "notes": ["Perturbation theory here doesn't take r²SCAN with spin, so the electronic permittivity is HSE06's, on the same structure.", "The indices and the reflectance, at normal incidence, hold well below the gap and above the vibrations, and the polarisability is by Clausius and Mossotti's relation. A single permittivity is a mean over directions, and the single index and the reflectance follow from the mean electronic permittivity. The principal indices are listed lowest first, and the birefringence is their spread.", "Tensors have x along a and y in the plane of a and b, and a Born tensor is that of the atom at its site's listed position, with a row for each direction of the field. An element's sites are numbered in the structure's order.", "The listed frequencies are harmonic, at Γ and transverse, with each degenerate set given once, and a negative one is imaginary. Stability away from Γ wasn't calculated.", "The remaining notes are on the crystal's structure and ground state.", "In our tests on oxides, the gap in r²SCAN with a U missed measured ones by 0.5 eV on average, and was about as often too wide as too narrow.", "r²SCAN+U can choose the wrong magnetic order, or give one to a crystal that really has none."], "caution": "Some of these results are doubtful; see the notes after them.", "values": {"static_permittivity": null, "electronic_permittivity": 6.77, "ionic_permittivity": null, "refractive_index": 2.6, "principal_refractive_indices": [2.346, 2.72, 2.72], "birefringence": 0.373, "reflectance_below_the_gap": 0.198, "electronic_polarisability_Å3_per_formula_unit": 37.9, "static_permittivity_tensor": null, "electronic_permittivity_tensor": [[7.4, 0, 0], [0, 7.4, 0], [0, 0, 5.51]], "born_charges_e": [{"site": "Sr", "mean": 2.54, "tensor": [[3.11, 0, 0], [0, 1.96, 0], [0, 0, 2.55]]}, {"site": "Fe1", "mean": 5.26, "tensor": [[5.57, 0, 0], [0, 5.57, 0], [0, 0, 4.65]]}, {"site": "Fe2", "mean": 5.22, "tensor": [[5.16, 0, 0], [0, 5.16, 0], [0, 0, 5.33]]}, {"site": "Fe3", "mean": 4.46, "tensor": [[4.32, 0, 0], [0, 4.32, 0], [0, 0, 4.75]]}, {"site": "Mo", "mean": 8.68, "tensor": [[8.75, 0, 0], [0, 8.75, 0], [0, 0, 8.56]]}, {"site": "O1", "mean": -3.12, "tensor": [[-2.47, 0, 0], [0, -2.47, 0], [0, 0, -4.42]]}, {"site": "O2", "mean": -2.7, "tensor": [[-1.47, 0, 0], [0, -1.47, 0], [0, 0, -5.17]]}, {"site": "O3", "mean": -2.55, "tensor": [[-2.9, -1.49, 0], [-1.49, -2.9, 0], [0, 0, -1.85]]}, {"site": "O4", "mean": -2.98, "tensor": [[-3.61, -1.81, 0], [-1.81, -3.61, 0], [0, 0, -1.73]]}], "infrared_active_frequencies_cm-1": [105, 118, 130, 147, 170, 190, 220, 223, 246, 246, 274, 331, 365, 402, 434, 513, 556, 617, 625], "permittivity_that_each_adds": null, "other_optical_frequencies_cm-1": [-133, -86, 100, 102, 103, 133, 133, 167, 234, 274, 283, 321, 407, 428, 431, 450, 453, 572, 600, 723, 866], "highest_polar_longitudinal_frequency_cm-1": 761}, "structure": {"cell": {"a": 5.517, "c": 7.929}, "sites": [["Sr", "4i", 0, 0.5, 0.236], ["Fe", "1a", 0, 0, 0], ["Fe", "1b", 0, 0, 0.5], ["Fe", "1c", 0.5, 0.5, 0], ["Mo", "1d", 0.5, 0.5, 0.5], ["O", "2g", 0, 0, 0.2476], ["O", "2h", 0.5, 0.5, 0.2606], ["O", "4j", 0.2577, 0.2577, 0], ["O", "4k", 0.2565, 0.2565, 0.5]], "relaxed_in": "r²SCAN+U (U = 2.5 eV on Fe and 2.7 eV on Mo)", "starting_structure": "a calculated one from the Materials Project"}, "ground_state": {"method": "r²SCAN+U", "program": "dft", "energy_above_hull_meV_per_atom": 8, "magnetic_order": "ferrimagnetic"}, "notes_on_the_results": {"notes": ["The static permittivity is too unsure to count as a result. A vibration at Γ is imaginary, at 133i cm⁻¹, so in r²SCAN+U the crystal would distort, unless zero-point motion or heat holds it. The ions' response holds only at a minimum. Moving the atoms along the vibration at 133i cm⁻¹ would lower the space group to P4/m. As calculated, the static permittivity would be 56.2 in the plane of a and b and 44.6 along c, with a mean of 52.4.", "The lowest optical vibration's kinetic energy is 100% O, and the highest one's 100% O.", "By site, the lowest vibration's kinetic energy is 99% O4.", "Where the gap without exact exchange is narrow or closed, as it is here, HSE06's electronic permittivity can be far off.", "Whether it has a gap depends on its magnetic state, since it is a metal in at least one other that was tried.", "The structure's symmetry forbids piezoelectricity.", "For comparison, the crystal was relaxed again and calculated wholly in PBEsol, with a U of 3.5 eV on Fe and 4.38 eV on Mo. Its volume there is 1.1% smaller. Its gap on the k-mesh is then 0.18 eV. That gives a mean electronic permittivity of 9.80 and no firm static one, with the lowest vibration at 145i cm⁻¹. That relaxation, and any run in PBEsol with phonons or Berry phases, count in this record's times, but not in its values."]}, "run_times": {"this_property": ["r²SCAN+U finite-difference Γ-point phonons with their ground state (20 atoms, 150 k-points, spin-polarised): 6.3 min on 16 vCPUs (AMD EPYC).", "r²SCAN+U single point with Berry-phase polarisation, 24 runs (20 atoms, 245 k-points, spin-polarised): 15 to 70 s each on 16 vCPUs, summing to 12 min.", "HSE06 single point (20 atoms, 36 k-points, spin-polarised): 2.2 min on 16 vCPUs (AMD EPYC).", "HSE06 DFPT permittivity and Born charges with their ground state (20 atoms, 36 k-points, 800-point k-mesh for the field's response in a reduced basis, 18-point k-mesh for the exact exchange in that response, spin-polarised): 52 min on 32 vCPUs (AMD EPYC).", "PBEsol+U single point, 6 runs (20 atoms, spin-polarised): from 9 s (36 k-points, light settings) to 59 s (256 k-points) on 4 vCPUs, summing to 2.6 min.", "PBEsol+U search for the lowest filling of the orbitals, 2 runs (20 atoms, 18 k-points, spin-polarised, light settings): 14 to 26 s each on 4 vCPUs.", "PBEsol+U relaxation (20 atoms, 72 k-points, spin-polarised, 7 steps): 13 s on 16 vCPUs (AMD EPYC).", "PBEsol+U single point with band energies, 2 runs (20 atoms, 150 k-points, spin-polarised): 13 s (bands at 29 k-points) and 18 s (bands at 80 k-points) on 16 vCPUs (AMD EPYC).", "PBEsol+U single point with band energies (20 atoms, 150 k-points, bands at 6 k-points, spin-polarised): 27 s on 4 vCPUs (AMD EPYC).", "PBEsol+U DFPT Γ-point phonons, permittivity and Born charges with their ground state (20 atoms, 150 k-points, 384-point k-mesh for the density and further k-points of its own for the field's response, spin-polarised): 2.6 min on 32 vCPUs (AMD EPYC).", "Together these used 35 vCPU-hours."]}}